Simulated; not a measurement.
{"formula": "BaRhGe", "space_group": "P4/nmm", "property": "orbital make-up of the electronic states", "method": {"name": "r²SCAN+rVV10, with Löwdin's projections of the states", "program": "our DFT code", "known_error": "In our tests on 61 crystals, our DFT code and VASP agreed within 0.05 eV on a centre and 1 point on a share nine times in ten, but another choice of orbitals often changes a share by 10 to 60% of itself, and typically moves a centre by 0.1 eV, or by 0.3 for an early metal's d and 0.7 for a metal's p."}, "notes": ["Our DFT code projects the states on free atoms' orbitals, made orthogonal by Löwdin's method, and our own script averages over energy, so counts and shares are approximate.", "A shell's centre is the mean energy of the middle 80% of its filled states, over all its element's atoms, and its marks are the means around their 10% and 90% points. Its count includes its share of the bonds, so a formally empty shell has one too.", "Energies are from the Fermi level, and states are counted down to −12 eV, or −17 for Ba 5p, Ge 4s and Ge 4p. A shell may have gaps between its marks, so its centre is a mean and needn't be a level. Weight in a distant band can pull a mark far out, and the centre too.", "Densities of states are of both spins, and are converged to about 5%, except beside narrow peaks and in dips. Those at the Fermi level are averaged over about 0.1 eV, so beside a steep edge they take in its tail.", "The rest of the states lies in shells that aren't named, such as most elements' outer s, or in no orbital, as between the atoms. Most metals' empty p shells aren't projected on, so their neighbours' counts and shares take in part of that weight.", "The empty d shell of Ba is projected on for the shares, and not for the counts.", "The d shell of Ba is wide enough to take in part of the neighbours' states, so its weight at the Fermi level can be too high.", "These states are calculated without spin–orbit coupling, which would split Ba 5p.", "The remaining notes are on the crystal's structure and ground state.", "r²SCAN+rVV10 can give a metal moments that are too large, or that the real one lacks, and can choose the wrong order."], "caution": "The crystal's structure or ground state is in some doubt; see the notes after the results.", "values": {"filled_shells": {"Ba 5p": {"electrons_per_atom": 6.0, "centre_eV": -14.14, "lower_mark_eV": -14.4, "upper_mark_eV": -13.8}, "Rh 4d": {"electrons_per_atom": 8.4, "centre_eV": -2.88, "lower_mark_eV": -4.8, "upper_mark_eV": -1.4}, "Ge 4s": {"electrons_per_atom": 1.6, "centre_eV": -8.81, "lower_mark_eV": -9.8, "upper_mark_eV": -3.8}, "Ge 4p": {"electrons_per_atom": 3.2, "centre_eV": -3.0, "lower_mark_eV": -5.4, "upper_mark_eV": -0.8}}, "states_at_the_fermi_level_per_eV_per_atom": 0.43, "mean_states_per_eV_per_atom_in_ranges_from_the_fermi_level": {"−1.5 to 0 eV": 0.51, "−0.3 to 0 eV": 0.34, "0 to 0.3 eV": 0.54, "0 to 1.5 eV": 0.72}, "shares_at_the_fermi_level_percent": {"Ba 5d": 49, "Rh 4d": 19, "Ge 4p": 16, "Ge 4s": 2, "the rest": 15}, "states_at_the_fermi_level_per_eV_per_atom_of_its_element": {"Ba 5d": 0.64, "Rh 4d": 0.25, "Ge 4s": 0.023, "Ge 4p": 0.2}}, "structure": {"origin_choice": 2, "cell": {"a": 4.183, "c": 9.678}, "sites": [["Ba", "2c", 0.25, 0.25, 0.2942], ["Rh", "2a", 0.75, 0.25, 0], ["Ge", "2c", 0.25, 0.25, 0.8684]], "relaxed_in": "r²SCAN+rVV10", "starting_structure": "a calculated one from the Open Quantum Materials Database"}, "ground_state": {"method": "r²SCAN+rVV10", "program": "our DFT code", "energy_above_hull_meV_per_atom": 0, "magnetic_order": "ferromagnetic", "kind_of_order_is_decided_in_this_method": false}, "notes_on_the_results": {"notes": ["Within 1.5 eV of the Fermi level the density of states, per eV and atom and averaged over about 0.1 eV, is highest (1.18) at the lower end of that range. Within 1.5 eV of the Fermi level it is lowest (0.32) at −0.20 eV.", "The remaining notes are on the crystal's structure and ground state.", "The magnetic order is undecided, since a rougher run with opposed spins, which are slight within the atomic spheres, ended near or below parallel spins and wasn't followed up."]}, "run_times": {"this_property": ["Our DFT code, r²SCAN+rVV10 single point with density of states, 2 runs (6 atoms, 324 k-points, 1,792-point k-mesh for the density of states, spin-polarised): 30 to 34 s each on 16 vCPUs (AMD EPYC).", "Of these, the runs added for the analysis of the shells (methods run: r²SCAN+rVV10) used 9.1 vCPU-minutes.", "Of these, the runs added for the analysis of the Fermi level (methods run: r²SCAN+rVV10) used 8.0 vCPU-minutes.", "A calculation may also rest on runs that weren't added for it."]}}